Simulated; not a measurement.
{"step": "Al(Me-amd)(C2H5)* → Al(Me-amd)* + C2H5*", "abbreviations": {"Me-amd": "N,N'-dimethylacetamidinate, C4H9N2"}, "face": "NiAl(100)", "about": "Part of a network of reactions for the thermal atomic layer deposition of NiAl on itself. The slab was cut from the crystal at rev-vdW-DF2's lattice (a = 2.881 Å), and is 8.6 Å thick, with its lowest 57% of atoms held and Al outermost. In rev-vdW-DF2 its surface energy is 26% above that of the lowest face that was tried, (110), at chemical potentials midway between those of the film's equilibria with its two neighbouring solids. In rev-vdW-DF2's tests of this slab with Cl, CO and an adatom, a finer k-mesh than the energies' moved an energy of adsorption by up to 0.02 eV (1.4%), a wider cell (where the site was the same) by 0.007 eV (0.4%), and more held layers by 0.03 eV (1.9%), where the percentages are of those energies' mean size.", "method": "Plane-wave PAW DFT in our DFT code. rev-vdW-DF2 made the structures and vibrations, from starts that learned potentials proposed, and r²SCAN+rVV10, optB88-vdW and RPBE are single points on those structures. optB88-vdW is close kin to rev-vdW-DF2, so their agreement shows little, and RPBE has no dispersion, so it binds large fragments too weakly. A star marks what is adsorbed. Each fragment is alone in its cell on a clean face, where a film that grows is crowded and rough. Energies are electronic, with no zero-point energy unless they say so. The slab is Al48Ni36, with its lowest 48 atoms held, in a cell of 1.00 nm² by 27.5 Å, with a dipole correction. Its k-mesh is 2×2 shifted for structures and 3×3 shifted for energies, which are extrapolated from a Gaussian smearing of 0.2 eV. Each energy had a search for lower electronic states. rev-vdW-DF2's also tested for a magnet, and the other methods have spin only where it found one. Wavenumbers are with the slab held still, so by the reduced mass the stretch of a bond to one of its atoms is too low, by up to about half where that atom is much the lighter. Reactants and products are each at their lowest found, and apart, from runs that aren't among those timed here. Atoms count as bonded within 1.22 times the sum of their covalent radii plus 0.1 Å, and hollows of different stacking aren't told apart.", "search": "The learned potential PET-MAD began 18 scans and 40 guesses with the bonds half made, and refined the lowest, which it also tried at 24 other places. Another learned potential climbed from 32 copies of the lowest tops. DFT tried 2 of the lowest paths, and a lower one may exist. Moves between sites and conformers are taken to be faster than the step. One calculator jumped between all these structures, which is the likely cause of any warning on its trajectory's energy.", "known_errors": ["Against 15 barriers of small molecules on Ru, Rh, Ir and NiAl, derived from measurements (three are those of functionals that match molecular beams, one of them RPBE), the mean absolute error was 0.41 eV (46% of the mean size) in rev-vdW-DF2, 0.50 (55%) in r²SCAN+rVV10, 0.35 (39%) in optB88-vdW and 0.16 (18%) in RPBE. On average rev-vdW-DF2 put the 7 from the gas 0.56 eV (77%) too low, the 5 splittings on the surface 0.29 eV (31%) too low and the 3 recombinations 0.28 eV (22%) too high. In rev-vdW-DF2, 29 differences between them of over 0.2 eV (0.87 on average) were 58% off, and 86% had the right sign. So rev-vdW-DF2 missed our pass mark (0.2 eV and 25%, with differences under 50% off and 85% right in sign). RPBE met it. Trends between faces are barely tested. No measured case had a halogen, a precursor or a large ligand, or was on Mo or a silicide.", "In all 26 whole reactions that were checked against tabulated enthalpies (of metal halides, carbonyls and RuO₄), all four methods put the way from the gaseous precursor to the film too far uphill, by a mean 1.6 to 1.9 eV a molecule (47% to 57% of the mean size). Their spread doesn't show this error, and how it's shared among the steps is unknown.", "A random 162 steps were searched again on PET-MAD alone, about three times as hard and from another seed. In rev-vdW-DF2 its top was over 0.1 eV lower (about 14% of a typical barrier) in 24, and that much higher in 11. Only 10 of the lower ones were converged saddles that lead to the products, and those were at most 0.5 eV lower.", "As a test of the program alone, VASP made r²SCAN+rVV10 single points on the same structures for 1099 steps of smaller fragments without spin. Its barriers differed from our DFT code's by a mean 0.004 eV (0.6% of their mean size), and by at most 0.03."], "outcome": "The top is a saddle that was converged on DFT's forces, with a negative curvature along its mode. DFT relaxations from its two sides gave the structures before and after it. Those could stop at 0.05 eV/Å, so either may be a shelf and no true minimum.", "top_above_the_reactants_eV": {"rev-vdW-DF2": 1.05, "r²SCAN+rVV10": 1.1, "optB88-vdW": 1.12, "RPBE": 1.31, "range": "0.26 eV, 23% of their mean size (0.07 eV without RPBE)"}, "reaction_energy_eV": {"rev-vdW-DF2": 0.0, "r²SCAN+rVV10": 0.01, "optB88-vdW": 0.03, "RPBE": 0.15, "range": "0.15 eV, of values near zero (0.03 eV without RPBE)", "signs": "too near zero to tell"}, "rates": {"about": "By transition-state theory, at kT/h over the highest in free energy of the top and the two sides, with no tunnelling, diffusion or count of equivalent paths. Where two fragments meet, a constant is per site, and is to be multiplied by both coverages. The adsorbate's atoms vibrate harmonically on a rigid slab, with imaginary modes and those under 50 cm⁻¹ raised to that, which understates the entropy of what is loosely bound.", "°C": [200, 300, 400], "forward": {"rev-vdW-DF2_zero_point_change_to_the_top_eV": -0.05, "rev-vdW-DF2_prefactor_over_the_top_at_300_°C_per_s": "8.6e+11", "log10_rate_constant_per_s": {"rev-vdW-DF2": [1.2, 3.1, 4.4], "r²SCAN+rVV10": [0.7, 2.6, 4.0], "optB88-vdW": [0.5, 2.5, 3.9], "RPBE": [-1.6, 0.8, 2.5], "range": [2.8, 2.3, 1.9], "range_without_RPBE": [0.7, 0.6, 0.5]}}, "backward": {"rev-vdW-DF2_zero_point_change_to_the_top_eV": -0.03, "rev-vdW-DF2_prefactor_over_the_top_at_300_°C_per_s": "1.1e+12", "log10_rate_constant_per_s": {"rev-vdW-DF2": [1.1, 3.0, 4.4], "r²SCAN+rVV10": [0.7, 2.7, 4.1], "optB88-vdW": [0.7, 2.7, 4.1], "RPBE": [-0.1, 2.1, 3.5], "range": [1.2, 0.9, 0.9], "range_without_RPBE": [0.4, 0.3, 0.3]}}}, "in_rev-vdW-DF2": {"apart": {"Al(Me-amd)(C2H5)*": "Al to 3 Al; N to 1 Al; C to 1 Al; N to 2 Al", "Al(Me-amd)*": "Al to 4 Al; N to 1 Al; C to 1 Al; N to 2 Al", "C2H5*": "C to 1 Al"}, "along_the_path": {"before": {"eV_against_the_top_on_the_structures_mesh": -0.69, "parting_Al1–C2_Å": 1.99, "bonded": "Al to 4 Al; N to 1 Al; C to 1 Al; N to 2 Al"}, "top": {"eV_against_the_top_on_the_structures_mesh": 0.0, "parting_Al1–C2_Å": 2.7, "bonded": "Al to 4 Al and 1 Ni; C to 1 Al (×2); N to 1 Al; N to 2 Al"}, "after": {"eV_against_the_top_on_the_structures_mesh": -0.05, "parting_Al1–C2_Å": 3.05, "bonded": "Al to 4 Al; C to 1 Al (×2); N to 1 Al; N to 2 Al"}}, "at_the_top": {"bonds_to_the_slab_Å": {"Al1–Al(s)": [2.55, 2.63, 2.73, 2.76], "Al1–Ni(s)": [2.76], "C2–Al(s)": [2.09], "N13–Al(s)": [2.03], "C14–Al(s)": [2.17], "N19–Al(s)": [1.96, 2.11]}, "own_bonds_Å": {"C2–C5": 1.53, "Al1–N13": 1.99, "C9–N13": 1.48, "N13–C14": 1.53, "C14–C15": 1.53, "C14–N19": 1.51, "N19–C20": 1.48}, "bader_charge_e": -2.65, "bader_charges_e": {"Al1": 0.56, "C2": -0.66, "C5": 0.02, "C9": 0.28, "N13": -1.49, "C14": -0.02, "C15": 0.01, "N19": -1.46, "C20": 0.28}, "work_function_eV": {"clean": 4.22, "with_it": 3.4}, "d_band_centre_of_the_bonded_atoms_when_clean_eV": -1.98, "largest_move_of_a_slab_atom_Å": 0.27, "wavenumbers_cm-1": "59i 81 97 127 135 143 165 195 212 230 232 243 268 271 287 308 324 335 364 378 391 400 492 506 543 638 715 770 848 923 984 985 1005 1020 1052 1065 1089 1098 1135 1148 1158 1170 1342 1350 1352 1383 1389 1413 1417 1425 1430 1432 1438 1449 1457 2763 2836 2871 2889 2891 2906 2935 2956 2963 2971 2974 2975 2991 3016", "structure_Å": "Al1 0.00 0.00 1.62; C2 -0.32 2.59 2.32; H3 0.26 1.86 2.92; H4 0.34 3.49 2.38; C5 -1.65 2.85 3.01; H6 -2.21 3.67 2.50; H7 -1.54 3.14 4.06; H8 -2.31 1.97 2.96; C9 0.23 -2.67 2.74; H10 -0.85 -2.51 2.64; H11 0.52 -2.51 3.78; H12 0.43 -3.73 2.48; N13 0.94 -1.75 1.82; C14 2.44 -2.00 1.73; C15 3.02 -2.65 2.98; H16 2.82 -2.09 3.91; H17 4.11 -2.73 2.86; H18 2.64 -3.67 3.11; N19 3.13 -0.68 1.44; C20 3.49 0.09 2.65; H21 3.85 1.09 2.35; H22 4.28 -0.39 3.24; H23 2.60 0.25 3.30; Ni(s) 0.03 0.27 -1.13; Al(s) -0.34 2.37 0.24; Al(s) 2.15 0.54 0.03; Al(s) -2.10 -0.21 0.18; Al(s) 0.45 -1.91 -0.14; Al(s) 2.81 -3.28 0.02; Al(s) 4.40 -0.94 -0.04"}}, "run_times": ["a search for a fragment's poses with the learned potential PET-MAD (107 atoms): 1,169 s on 16 vCPUs (AMD EPYC).", "a search for a step's saddles with the learned potential PET-MAD (107 atoms): 2,114 s on 16 vCPUs (AMD EPYC).", "rev-vdW-DF2 search for a saddle and its ends in our DFT code, with the learned potential PET-MAD choosing the steps (107 atoms): 1,630 s on 16 vCPUs (Intel Xeon).", "rev-vdW-DF2 relaxation of a slab in our DFT code (84 atoms): 53 s on 16 vCPUs (Intel Xeon).", "rev-vdW-DF2 single point on a slab in our DFT code, with a search for lower electronic states, 3 runs (84 to 107 atoms): 37 to 267 s each on 16 vCPUs (AMD EPYC, Intel Xeon).", "r²SCAN+rVV10 single point on a slab in our DFT code, with a search for lower electronic states, 2 runs (84 to 107 atoms): 130 to 220 s each on 16 vCPUs (AMD EPYC, Intel Xeon).", "optB88-vdW single point on a slab in our DFT code, with a search for lower electronic states, 2 runs (84 to 107 atoms): 51 to 73 s each on 16 vCPUs (AMD EPYC, Intel Xeon).", "RPBE single point on a slab in our DFT code, with a search for lower electronic states, 2 runs (84 to 107 atoms): 44 to 51 s each on 16 vCPUs (AMD EPYC, Intel Xeon).", "searches for saddles and their ends with a learned potential, and not DFT (107 atoms): 29 s on one shared H100.", "rev-vdW-DF2 force constants of an adsorbate by finite differences in our DFT code, 4 runs (107 atoms): 490 to 933 s each on 16 vCPUs (AMD EPYC, Intel Xeon)."]}